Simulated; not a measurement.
{"property": "capture of carriers at a defect's level", "host": "4H-SiC", "formula": "SiC", "space_group": "P6_3mc", "defect": "B on a site of C next to Be on a site of Si", "symbol": "B_C–Be_Si", "level": "(+3/+2)", "lies_on": "the hexagonal site of C and the hexagonal site of Si", "method": "Every value is calculated by DFT, and not measured, in our plane-wave PAW DFT code. Each is under its method's name: the screened hybrid HSE06; DD-r²SCAN, which is r²SCAN with a share of 1/ε∞ = 0.151 of unscreened exact exchange; the middle-range hybrid HISS; or plain r²SCAN, whose gap is too narrow. The cell has 160 sites, on r²SCAN's lattice, with a shifted 2×2×2 k-mesh and smooth cutoffs centred on 390 eV (HSE06, DD-r²SCAN, HISS and r²SCAN). Each charge's start came from a search of many sites, shapes and spins in r²SCAN and HSE06, on an earlier build. HSE06 relaxed those starts. To find two states that a downhill path joins, one charge's structure is then given the other charge and relaxed. Each method relaxed both states at those spins, and followed each along the line through the minima, with closed shells kept unpolarised. Lower electronic states were searched for at both minima's structures, and not at the other points. The points take a looser SCF tolerance than the default, which moved a test's energy by under 0.2 meV. Where the carrier leaves its orbital on the defect, the difference of the two curves is extended as a straight line. Levels have Kumagai and Oba's correction (Phys. Rev. B 89, 195205), and count from that method's own band edges. The ions beyond the cell are added, as a second vibration that a point charge displaces, to the relaxation energies, Huang–Rhys factors, light, barriers and cross-sections. Cross-sections follow Alkauskas, Yan and Van de Walle (Phys. Rev. B 90, 075202), on each method's anharmonic curves. All take HSE06's electron–phonon coupling with the bands within 26 meV of the edge, uncorrected for the cell's charge, and a point charge's Sommerfeld factor at HSE06's harmonic mean mass. That analysis is by our own code. There is no spin–orbit coupling, dispersion term, vibrational entropy or narrowing of the gap by vibrations.", "lab_check": {"result": "This kind missed most of the marks that were set before it was compared with measurements. Only its levels passed. The figures are HSE06's, mostly for Si, Ge and GaN, and no gate oxide or silicon nitride was checked.", "levels": "Passed in HSE06 and DD-r²SCAN, and missed in the other two. 55 of 57 were found, and missed by 0.13 eV on average (10% of the gap), and by up to 0.67. DD-r²SCAN's missed by 0.13, HISS's by 0.18 and r²SCAN's by 0.28. Differences within a host missed by 0.14 eV, which is 90% of their mean size, though those over 0.2 eV had the right sign in 93% of pairs. The only three in oxides (Ga₂O₃ and ZnO) were all about 0.4 eV too shallow (34 to 71% of their depth). HSE06's gaps of GaN and AlN are 8% too narrow, and the other hybrids' 5 to 16% too wide. Oxides' gaps may be further off.", "relaxation_energies": "Missed. 20 were too large by 0.17 eV on average (53% of the measured mean), as an offset and not a factor, and the other hybrids' were larger still. In GaN about 0.07 eV of that comes from how the measured ones are defined. Changes within a host were good to 28%, and those over 0.1 eV had the right sign in 96% of pairs. Ten phonon energies were 37% too low, largely as they leave out the ions beyond the cell.", "light": "Missed. All 16 energies were too low, by 0.45 eV on average (17%; DD-r²SCAN's missed by 12% and HISS's by 11%) and by up to 1.3 in ZnO, though changes over 0.2 eV within a host all had the right sign. Ten widths in GaN were within 11% on average, but their order was unreliable.", "cross_sections": "Missed badly. 30 of 44 got a value. The 16 that release under three times their relaxation energy were off by a median factor of 10, and by up to 10⁵. The other 14 were off by a median factor of about 6,000, and by up to 10¹⁰ or more, nearly all too low, as were all 7 at attractive centres.", "barriers": "Missed. The cross-sections' own had a value for only 11, which missed by 0.02 eV on average, or as much as their size. Of the 16 classical barriers on the curves, 8 were under 0.1 eV, and the rest were 0.12 to 2.3 eV. So a high barrier or a small cross-section here doesn't show that the real capture is slow."}, "known_error": "A random sample, of 69 levels of 25 defects, was repeated in HSE06 in a cell about twice as large, at one k-point. In gaps over 2 eV the levels moved by 0.3% of the gap on average, the relaxation energies by 1.5% of their mean and the barriers by 5% of theirs. In narrower gaps those were 1.3%, 7% and 27%, the last mostly in a few cases. Cross-sections typically moved under twofold, but at worst by over 10⁵ (in Ge). By the later, fuller set of those repeats, about one in nine distances between the minima, and one in seven Huang–Rhys factors, moved by 10% or more. Searching 26 crossings in all coordinates changed their barriers by about 20% of their mean, and lowered 5 by over 0.1 eV. In a small cell, VASP's HSE06 repeated 172 sums of the two relaxation energies to 0.3% of their mean in the wider gaps, and to 0.5% in the narrower. In one more it ended in another electronic state, and was 55% higher. A barrier that rests on an extended curve is rough. Searching 61 defects again, with three times the random moves, found a lower state at 7 of their 183 stable charges (4%).", "definitions": "Q is the mass-weighted distance along the straight line from the higher charge's minimum (x = 0) to the lower's (x = 1). A charge's relaxation energy is its energy at the other's structure above its own minimum. Its phonon energy is from the cell's curvature along Q about that minimum, and its Huang–Rhys factor counts the phonons in its relaxation. A barrier on the curves is the least classical energy at which the two states meet, with the carrier at its band's edge. Tunnelling or a crossing off the line can make a real activation energy far lower, and a repulsive centre's field adds to it. Marcus's is (released − λ)²/4λ, for the mean relaxation energy λ, where the two are within twofold. A capture is inverted if it releases more than the final charge's relaxation energy. Light's energies are vertical ones, between the level and that band's edge. They're given where they lie in the gap and both charges keep the carrier on the defect, and don't show that it glows. A width is at half height, for a Gaussian. It takes one vibration along the line for all those in the cell, and so is narrower than they would give wherever soft and stiff ones both take part. A cross-section is for direct capture by many phonons alone, into one final structure, and is the coefficient over √(3kT/m), with the density-of-states mass. It leaves out capture through excited or hydrogen-like states, other vibrations, Auger capture and light, so a real one can be far larger. The carrier is taken to be in its band, though many oxides trap holes by themselves. A host's atom between the sites, with an empty site beside it, has sometimes just swung aside by about 1 Å, with its bonds whole. A small v is a vacancy.", "notes_with_values_in_HSE06_unless_they_name_another_method": ["Some of these results are doubtful; see the notes after them."], "band_gap_eV": {"HSE06": 3.14, "DD-r²SCAN": 3.5, "HISS": 3.68, "r²SCAN": 2.61}, "level_above_valence_band_eV": {"HSE06": 0.99, "DD-r²SCAN": 1.03, "HISS": 1.28, "r²SCAN": 0.46}, "distance_between_the_minima_u½Å": {"HSE06": 4.05, "DD-r²SCAN": 4.03, "HISS": 4.28, "r²SCAN": 3.91}, "longest_move_of_an_atom_Å": {"HSE06": 1.18, "DD-r²SCAN": 1.18, "HISS": 1.24, "r²SCAN": 1.14}, "part_of_each_relaxation_energy_from_ions_beyond_the_cell_eV": 0.09, "states": [{"charge": 3, "net_spin_μB": 0, "structure_in_HSE06": "One B lies 0.49 Å from a 4-fold site of Si, with 3 C at 1.59 to 1.65 Å and 1 Be at 2.06 Å. One Be lies between the sites, with 1 B at 2.06 Å, 4 C at 2.11 to 2.18 Å and 5 Si at 2.32 to 2.73 Å. Those two atoms are 2.06 Å apart.", "relaxation_energy_eV": {"HSE06": 1.1, "DD-r²SCAN": 1.07, "HISS": 1.22, "r²SCAN": 0.91}, "phonon_energy_meV": {"HSE06": 42, "DD-r²SCAN": 42, "HISS": 43, "r²SCAN": 41}, "Huang_Rhys_factor": {"HSE06": 25.0, "DD-r²SCAN": 24.0, "HISS": 27.0, "r²SCAN": 21.0}}, {"charge": 2, "net_spin_μB": 1, "structure_in_HSE06": "One B lies 0.60 Å from a 4-fold site of Si, with 3 C at 1.61 to 1.69 Å and 1 Be at 1.85 Å. One Be lies 0.87 Å from a 4-fold site of C, with 1 B at 1.85 Å, 1 C at 1.96 Å and 2 Si at 2.13 to 2.55 Å. Those two atoms are 1.85 Å apart.", "relaxation_energy_eV": {"HSE06": 0.73, "DD-r²SCAN": 0.78, "HISS": 0.8, "r²SCAN": 0.79}, "phonon_energy_meV": {"HSE06": 26, "DD-r²SCAN": 27, "HISS": 26, "r²SCAN": 29}, "Huang_Rhys_factor": {"HSE06": 25.0, "DD-r²SCAN": 26.0, "HISS": 28.0, "r²SCAN": 25.0}}], "electron_capture": {"reaction": "B_C–Be_Si(+3) + e⁻ → B_C–Be_Si(+2)", "centre": "attractive", "energy_released_eV": {"HSE06": 2.15, "DD-r²SCAN": 2.47, "HISS": 2.4, "r²SCAN": 2.14}, "barrier_rests_on_an_extended_curve_in": "HSE06 and r²SCAN", "barrier_on_the_curves_eV": {"DD-r²SCAN": "not found, as too few points count", "HISS": "not found, as too few points count"}, "Marcus's_barrier_eV": {"HSE06": 0.42, "DD-r²SCAN": 0.64, "HISS": 0.48, "r²SCAN": 0.49}, "emitted_light_eV": {"HSE06": 1.42, "DD-r²SCAN": 1.69, "HISS": 1.61, "r²SCAN": 1.35}, "its_width_at_0_K_eV": {"HSE06": 0.31, "DD-r²SCAN": 0.32, "HISS": 0.32, "r²SCAN": 0.31}, "absorbed_light_that_frees_the_carrier_eV": {"HISS": 3.63}, "doubts_on_the_cross_section": "With the coupling at B_C–Be_Si(+3) instead, HSE06 gives 6.3e-23 cm². An attractive centre often captures much faster through its hydrogen-like states.", "direct_multiphonon_cross_section_at_300_K_cm²": {"HSE06": 1.2e-21, "r²SCAN": 4.5e-21}, "in_HSE06": {"coupling_eV_per_u½Å": 0.036, "coupling_taken_at": "B_C–Be_Si(+2)", "Sommerfeld_factor_at_300_K": 28.0, "coefficient_at_300_K_cm³_per_s": 2.4e-14, "cross_section_cm²": {"150 K": 1.1e-21, "450 K": 2.4e-21}, "its_activation_energy_near_300_K_eV": 0.02}}, "hole_capture": {"reaction": "B_C–Be_Si(+2) + h⁺ → B_C–Be_Si(+3)", "centre": "repulsive", "energy_released_eV": {"HSE06": 0.99, "DD-r²SCAN": 1.03, "HISS": 1.28, "r²SCAN": 0.46}, "barrier_on_the_curves_eV": {"HSE06": 0.02, "DD-r²SCAN": 0.0, "HISS": 0.01}, "Marcus's_barrier_eV": {"HSE06": 0.0, "DD-r²SCAN": 0.0, "HISS": 0.02, "r²SCAN": 0.04}, "emitted_light_eV": {"HISS": 0.05}, "absorbed_light_that_frees_the_carrier_eV": {"HSE06": 1.72, "DD-r²SCAN": 1.81, "HISS": 2.07, "r²SCAN": 1.26}, "doubts_on_the_cross_section": "With the coupling at B_C–Be_Si(+2) instead, HSE06 gives 7.4e-21 cm². A point charge overstates the repulsion of so heavy or weakly screened a carrier.", "direct_multiphonon_cross_section_at_300_K_cm²": {"HSE06": 1.8e-18, "DD-r²SCAN": 1.6e-18, "HISS": 1.8e-18, "r²SCAN": 2.2e-21}, "its_range_among_the_hybrids_in_decades": 0.1, "in_HSE06": {"coupling_eV_per_u½Å": 0.03, "coupling_taken_at": "B_C–Be_Si(+3)", "Sommerfeld_factor_at_300_K": 2.2e-05, "coefficient_at_300_K_cm³_per_s": 1.7e-11, "cross_section_cm²": {"150 K": 8.6e-20, "450 K": 6.8e-18}, "its_activation_energy_near_300_K_eV": 0.09}}, "agreement_between_methods": {"the_level_lies": {"in the gap's lower half": "HSE06, DD-r²SCAN, HISS and r²SCAN"}, "the_lower_barrier_on_the_curves_is": {"the hole's": "HSE06 and r²SCAN"}, "the_electron's_capture_is": {"inverted": "HSE06, DD-r²SCAN, HISS and r²SCAN"}, "the_hole's_capture_is": {"not inverted": "HSE06, DD-r²SCAN and r²SCAN", "inverted": "HISS"}, "range_of_λ_among_the_hybrids_as_percent_of_its_mean": 10}, "atoms_in_HSE06": {"orbital_that_takes_the_carrier": "By Löwdin's projections at x = 0.5 and one k-point, which can make like atoms differ, it has 26% on Si2 (mostly p), 12% on Si1 (mostly p), 8% on B1 (mostly p), 8% on Be1 (mostly p) and 6% on C4 (mostly p), and 5% on the half of the atoms that is furthest from the defect.", "bonds_and_near_distances_that_change_most_Å_from_+3_to_+2": ["C5–Be1 2.111 → 3.148", "Si5–Be1 2.357 → 3.308", "C4–Be1 2.111 → 2.839", "Si4–Be1 2.356 → 2.899", "Si1–Be1 2.321 → 2.565", "C3–Be1 2.176 → 1.962"], "columns": "atom | place at x = 0, in Å from the defect's middle | move to x = 1, in Å | moments at x = 0 and 1, in μB | Bader charges likewise", "nearest_atoms": ["B1 | -0.41 -0.24 -1.30 | -0.06 0.10 -0.10 | 0.00 0.07 | 1.77 1.53", "Be1 | 0.78 0.45 0.23 | -0.73 -0.91 0.12 | 0.00 0.17 | 1.49 1.21", "C1 | -1.79 -1.03 -1.45 | -0.03 0.02 -0.02 | 0.00 0.03 | -2.73 -2.70", "C2 | -0.34 1.41 -1.38 | -0.05 0.06 -0.10 | 0.00 0.03 | -2.75 -2.70", "C3 | 1.05 -1.00 -1.38 | -0.06 0.01 0.08 | 0.00 0.01 | -2.76 -2.73", "Si1 | -0.40 1.68 1.80 | 0.01 -0.03 -0.06 | 0.00 0.04 | 2.23 2.33", "Si2 | 1.25 -1.19 1.80 | 0.14 -0.03 0.02 | 0.00 0.21 | 2.23 1.86", "Si3 | -2.08 -1.20 1.79 | 0.09 0.10 -0.05 | 0.00 0.05 | 2.58 2.32", "C4 | 2.63 -0.17 1.03 | 0.15 -0.04 0.07 | 0.00 0.06 | -2.90 -2.81", "C5 | 1.16 2.36 1.03 | 0.00 0.03 0.03 | 0.00 0.00 | -2.90 -2.79", "Si4 | 2.75 -0.20 -0.90 | -0.05 0.01 0.10 | 0.00 0.01 | 2.82 2.83", "Si5 | 1.20 2.48 -0.90 | -0.05 -0.06 0.05 | 0.00 0.01 | 2.82 2.84", "C6 | 1.15 -2.87 1.08 | 0.06 -0.05 0.01 | 0.00 0.06 | -2.82 -2.81"]}, "curves_in_HSE06": {"columns": "x | Q in u½Å | the cell's energy in eV above its own minimum, of B_C–Be_Si(+3) | of B_C–Be_Si(+2). Brackets mark a point that the curve leaves out, as one charge's electrons are changing their state there or before it, and a dash one that wasn't obtained.", "points": ["-0.71 | -2.86 | 2.643 | –", "-0.55 | -2.22 | 1.440 | –", "-0.38 | -1.55 | 0.635 | –", "-0.21 | -0.86 | 0.177 | (0.947)", "0.00 | 0.00 | 0.000 | 0.644", "0.10 | 0.41 | 0.032 | 0.507", "0.20 | 0.81 | 0.119 | 0.400", "0.30 | 1.22 | 0.245 | 0.314", "0.40 | 1.62 | 0.392 | 0.244", "0.50 | 2.03 | 0.543 | 0.183", "0.60 | 2.43 | 0.683 | 0.129", "0.70 | 2.84 | 0.802 | 0.081", "0.80 | 3.24 | 0.895 | 0.040", "0.90 | 3.65 | 0.964 | 0.011", "1.00 | 4.05 | 1.015 | 0.000", "1.26 | 5.09 | 1.156 | 0.115", "1.51 | 6.12 | 1.536 | 0.599", "1.73 | 7.00 | 2.221 | 1.436", "1.93 | 7.83 | (3.209) | 2.583"]}, "host_crystal": {"primitive_cell_Å": ["3.0779 0.0000 0.0000", "-1.5390 2.6655 0.0000", "0.0000 0.0000 10.0772"], "supercell_matrix": [[0, 4, 0], [2, -1, -1], [-5, -2, 0]], "nearest_image_Å": 12.3, "means_over_directions_in_r²SCAN": {"optical_permittivity": 6.64, "static_permittivity": 10.0, "mean_longitudinal_optical_phonon_meV": 121}, "masses_of_one_band_and_valley_in_HSE06": {"electron": {"density_of_states": 0.35, "harmonic_mean": 0.34}, "hole": {"density_of_states": 1.6, "harmonic_mean": 0.68}}}, "notes_on_the_results": {"notes_with_values_in_HSE06_unless_they_name_another_method": ["In B_C–Be_Si(+3), Be has left its site.", "The search for starts, in HSE06 or r²SCAN, met a state well under its own lowest B_C–Be_Si(+3), at this charge or another, in which the host had rearranged further or another defect had formed. That state wasn't taken as a start.", "In B_C–Be_Si(+3) an atom has taken another's site.", "The search for starts, in HSE06 or r²SCAN, met a state well under its own lowest B_C–Be_Si(+2), at this charge or another, in which the host had rearranged further or another defect had formed. That state wasn't taken as a start.", "When the search's B_C–Be_Si(+3), which is 0.68 eV above the lowest, was given an electron, it relaxed to a state 0.49 eV above the lowest B_C–Be_Si(+2), which lies on the hexagonal site of C and the hexagonal site of Si.", "In HSE06, DD-r²SCAN, HISS and r²SCAN an atom moves by over 0.6 Å, so one straight vibration describes the change only roughly."]}, "run_times": ["HSE06 relaxation and search for lower electronic states in our DFT code, 4 runs (160 atoms): 23 to 43 s each on one H100.", "HSE06 in our DFT code: both charges' relaxations, the points of both curves, and the searches for lower electronic states (160 atoms): 222 s on one H100.", "HSE06 relaxation of the perfect supercell, and band edges in the primitive cell, in our DFT code (160 atoms): 12 s on one H200.", "HSE06 electron–phonon couplings with the band edges in our DFT code (160 atoms): 121 s on one H100.", "DD-r²SCAN in our DFT code: both charges' relaxations, the points of both curves, and the searches for lower electronic states (160 atoms): 256 s on one H100.", "DD-r²SCAN relaxation of the perfect supercell, and band edges in the primitive cell, in our DFT code (160 atoms): 15 s on one H100.", "HISS in our DFT code: both charges' relaxations, the points of both curves, and the searches for lower electronic states (160 atoms): 287 s on one H100.", "HISS relaxation of the perfect supercell, and band edges in the primitive cell, in our DFT code (160 atoms): 33 s on one H200.", "r²SCAN in our DFT code: both charges' relaxations, the points of both curves, and the searches for lower electronic states (160 atoms): 1,099 s on 32 vCPUs (AMD EPYC 9755).", "r²SCAN relaxation of the perfect supercell, and band edges in the primitive cell, in our DFT code (160 atoms): 17 s on 32 vCPUs (AMD EPYC)."]}